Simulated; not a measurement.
{"formula": "La6Co3In", "space_group": "P2_1/m", "property": "Bader charges", "method": {"name": "r²SCAN, with Bader's analysis of the density", "program": "our DFT code", "known_error": "In our tests on over 100 crystals, our DFT code's and VASP's mean charges of an element differed by 0.01 e in the median, and by about 0.3 e at most, in perchlorates, where our DFT code's match a calculation with all the electrons."}, "notes": ["Sites are numbered by element in the order of the structure's list, and are given only where an element's atoms differ by 0.05 e or more.", "A Bader charge is not an oxidation state: in a salt it's usually smaller, and in an alloy it also counts how the atoms share the space.", "Our own script averages the atoms' charges, and gives any maximum of the density on a bond between two like atoms of a non-metal or metalloid to those atoms.", "Electrons between the atoms, as in an electride, count as an atom's unless the density has a maximum there.", "The remaining notes are on the crystal's structure and ground state.", "r²SCAN puts the magnetic metals Cr, Fe and Co too low in energy beside many of their compounds, so one that has been made can seem unstable, most of all where that element is among its competing phases."], "structure": {"cell": {"a": 11.748, "b": 3.955, "c": 12.809, "beta": 106.28}, "sites": [["La", "2e", 0.0171, 0.25, 0.3904], ["La", "2e", 0.1019, 0.25, 0.9391], ["La", "2e", 0.333, 0.25, 0.5301], ["La", "2e", 0.5865, 0.25, 0.9171], ["La", "2e", 0.7111, 0.25, 0.2136], ["La", "2e", 0.8042, 0.25, 0.7484], ["Co", "2e", 0.0251, 0.25, 0.1626], ["Co", "2e", 0.3437, 0.25, 0.9215], ["Co", "2e", 0.8298, 0.25, 0.5177], ["In", "2e", 0.4501, 0.25, 0.3077]], "relaxed_in": "r²SCAN", "starting_structure": "a calculated one from the Alexandria database"}, "values": {"mean_charges_e": {"La": 0.98, "Co": -1.49, "In": -1.39}, "charges_of_unlike_sites_e": {"La1": 0.91, "La2": 0.92, "La3": 1.08, "La4": 1.02, "La5": 0.9, "La6": 1.04, "Co1": -1.5, "Co2": -1.43, "Co3": -1.55}, "mean_basin_volumes_Å3": {"La": 27.8, "Co": 25.5, "In": 42.3}}, "ground_state": {"method": "r²SCAN", "program": "our DFT code", "energy_above_hull_meV_per_atom": 151, "magnetic_order": "none"}, "run_times": {"this_property": ["Our DFT code, r²SCAN single point with Bader charges (20 atoms, 160 k-points): 62 s on 16 vCPUs (Intel Xeon)."]}}